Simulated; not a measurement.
{"formula": "MgNbNi4", "space_group": "F-43m", "property": "magnetic ground state among collinear orders", "method": {"name": "r²SCAN", "program": "dft", "known_error": "On metals of V to Ni other than oxides and halides in our tests, it told rightly whether a magnet has a net moment or is an antiferromagnet in 82 of 96, made strong magnets' net moments 14% too large on average, and gave moments to 13 of 22 that have no magnetic order. Its competing phases and elements may have used any of our builds. Put on one zero, their energies agreed within 0.13 meV per atom in nine of ten, but about one magnetic run in fifty ended in another state."}, "notes": ["The moments are spins alone, and a site's is that within a sphere whose radius is about 0.4 of its atom's shortest bond.", "The polarisation is averaged over about 0.1 eV.", "Moments that are too large can reverse the polarisation's sign, as they do in iron.", "In our tests r²SCAN made most magnetic metals' net moments too large, a few by over half. A weak moment can be several times too large, and even a large one may not be real."], "caution": "Some of these results are doubtful; see the notes after them.", "values": {"magnetic_order": "ferromagnetic", "kind_of_order_is_decided_in_this_method": false, "net_moment_μB_per_formula_unit": 0.49, "magnetisation_T": 0.076, "site_moments_μB": {"Ni": 0.14}, "spin_polarisation_at_fermi_level_percent": 22, "list_of_orders": [{"order": "parallel spins", "energy_meV_per_magnetic_atom": 0}, {"order": "no moments", "energy_meV_per_magnetic_atom": 2.3}]}, "structure": {"cell": {"a": 6.707}, "sites": [["Mg", "4a", 0, 0, 0], ["Nb", "4c", 0.25, 0.25, 0.25], ["Ni", "16e", 0.6252, 0.6252, 0.6252]], "relaxed_in": "r²SCAN", "starting_structure": "a calculated one from the Alexandria database"}, "ground_state": {"method": "r²SCAN", "program": "dft", "energy_above_hull_meV_per_atom": 51}, "notes_on_the_results": {"notes": ["By their coarse meshes of k-points, the list's energies can be several meV off.", "The magnetic order is undecided, since the lowest states are too close to rank with confidence. One of them has no moments, and the values are for another. DFT often gives a metal weak moments that the real one lacks, so this one's may not be real.", "This is the lowest state found from eight collinear starts. The list's distances and energies, per Ni, are from rougher runs with fewer k-points, on the structure relaxed from parallel spins. With the full k-points, and relaxed only where that promised a gain, the best other state lies 2.9 meV per Ni higher."]}}